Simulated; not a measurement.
{"material": "amorphous Ge₃₀As₅Se₆₅", "family": "infrared chalcogenide glasses", "design": {"base": "Se", "second": "Ge", "second_percent": 30, "third": "As", "third_percent": 5, "fourth": null, "fourth_percent": 0}, "nominal_atomic_percent": {"As": 5.0, "Ge": 30.0, "Se": 65.0}, "method": "A learned potential (a NEP) cooled 6 melts of about 100 atoms (starting temperature 1200 K) at 0.7 K/ps, under 0.3 GPa, and another, PET-MAD, annealed them. r²SCAN+rVV10 then relaxed each glass's atoms and volume at 0 K. The melts were cooled under a load, which was chosen to bring six trial glasses near their measured densities. So fast a quench leaves more disorder than a real glass has, and the composition may really crystallise or unmix. VASP then calculated the cells in r²SCAN+rVV10 at one k-point, without spin. A cell counts as relaxed if no force is over 0.15 eV/Å. A learned potential proposes how the ions follow a strain or a field, and directions in which it slides are pinned. That can leave one cell's modulus a fifth too high. The moduli are Voigt's averages, an upper bound. Neighbours are counted within 0.4 Å of the sum of their covalent radii but not across four-membered rings, and their means are over the atoms. The mean bond length averages each kind of bond's median. The formation energy is from the elements' crystals and molecules, whose runs had their own cutoff and k-meshes, with no correction. The electrons' responses are plain r²SCAN's. The spectrum is of independent electrons on a finer mesh, with the empty bands raised by HSE06's shift. Tauc's line is fitted where α is 100,000 to 400,000 per cm. The index is at 1550 nm, from that spectrum alone. The index leaves out the defects' absorption, below the Tauc gap or under 0.25 eV in r²SCAN. A nearly gapless cell's index can be a fifth from the others'.", "check_against_measurements": {"summary": "Against measurements on chalcogenide films and glasses, this method's mean error, and its root-mean-square error in a change, were: density 3% low and 4% (32 cases, and 1 with no value); Young's modulus 14% low and 20% (32 cases); index 7% high and 11% (18 cases); dielectric constant κ 4% high and 24% (8 cases, and 2 with no value); Tauc gap 22% low and 29% (27 cases). Over amorphous materials of all sorts, they were 1% high and 2% for 50 bond lengths, and 1% high and 13% for 53 coordination numbers. Between like materials the Tauc gap did no better than predicting no change. There were too few cases to judge dielectric constant κ. No formation energy or thermal conductivity was compared.", "properties": {"density": {"bar": "met", "least_change_taken_as_resolved": "10%"}, "Young's modulus": {"bar": "missed, with an error in a change of 20%, against a bar of 13% and 44% for predicting no change", "least_change_taken_as_resolved": "22%"}, "refractive index": {"bar": "missed, with an error in a change of 11%, against a bar of 3.5% and 22% for predicting no change", "least_change_taken_as_resolved": "13%"}, "mean bond length": {"bar": "missed, with an error in a change of 2.7% among films, against a bar of 2% and 22% for predicting no change", "least_change_taken_as_resolved": "4%"}, "mean coordination number": {"bar": "missed, with an error in a change of 13% (15% among films), against a bar of 10% and 69% for predicting no change", "least_change_taken_as_resolved": "17%"}}, "failed": {"Tauc gap, between like materials": "an error in a change of 29%, against a bar of 9% and 24% for predicting no change"}}, "remarks": ["Tauc's line is fitted to the cells' mean r²SCAN spectrum of independent electrons, raised by that much, where α is 100,000 to 400,000 cm⁻¹."], "density_g_per_cm3": {"mean": 4.154, "standard_error": 0.045, "cells": 6}, "youngs_modulus_gpa": {"mean": 15.873, "standard_error": 0.898, "cells": 6}, "refractive_index": {"mean": 2.529, "standard_error": 0.049, "cells": 4}, "static_dielectric_constant": {"mean": 9.106, "standard_error": 0.717, "cells": 4}, "tauc_gap_ev": {"mean": 1.545, "standard_error": 0.048, "cells": 4}, "mean_coordination": {"mean": 2.653, "standard_error": 0.007, "cells": 6}, "mean_bond_length_angstrom": {"mean": 2.386, "standard_error": 0.002, "cells": 6}, "formation_energy_ev_per_atom": {"mean": -0.178, "standard_error": 0.004, "cells": 6}, "reuss_lower_bound_on_youngs_modulus_gpa": 12.718, "neighbours": {"As": {"As": {"number": 0.2, "median_distance_angstrom": 2.507}, "Ge": {"number": 0.133, "median_distance_angstrom": 2.506}, "Se": {"number": 2.633, "median_distance_angstrom": 2.425}}, "Ge": {"As": {"number": 0.022, "median_distance_angstrom": 2.506}, "Ge": {"number": 0.033, "median_distance_angstrom": 2.51}, "Se": {"number": 3.85, "median_distance_angstrom": 2.38}}, "Se": {"As": {"number": 0.203, "median_distance_angstrom": 2.425}, "Ge": {"number": 1.777, "median_distance_angstrom": 2.38}, "Se": {"number": 0.072, "median_distance_angstrom": 2.369}}}, "spectrum": {"note": "Near and below the gap it includes the defect states that so fast a quench leaves.", "photon_energy_ev": [0.5, 1.0, 1.5, 2.0, 2.5, 3.0, 3.5, 4.0, 4.5], "epsilon_2": [0.0, 0.075, 0.733, 1.081, 2.367, 4.247, 5.44, 5.37, 6.048]}, "notes_on_the_results": {"remarks": ["HSE06's highest filled and lowest empty levels at Γ, which may be a defect's, lie 1.77, 0.93, 0.79, 1.08 eV apart in the cells. It puts the six levels on each side of the gap 0.53 eV further apart, on average, than r²SCAN does.", "The cells' own indices are 2.390, 2.620, 2.531, 2.569, and those cells' mean density is 4.129 g/cm³."]}, "run_times": ["melt and quench on a learned NEP in LAMMPS, and an anneal on PET-MAD-S 1.6, 6 runs (98 to 102 atoms): 719 to 1,401 s each on 4 vCPUs (AMD EPYC, Intel Xeon).", "r²SCAN+rVV10 relaxation in VASP, 6 runs (98 to 102 atoms): 977 to 2,250 s each on 16 vCPUs (AMD EPYC, Intel Xeon).", "r²SCAN response to a field in VASP, 4 runs (98 to 102 atoms): 1,340 to 2,657 s each on 16 vCPUs (AMD EPYC, Intel Xeon).", "r²SCAN+rVV10 force constants in VASP, 4 runs (98 to 102 atoms): 529 to 784 s each on 16 vCPUs (AMD EPYC, Intel Xeon).", "r²SCAN+rVV10 elastic constants in VASP, 6 runs (98 to 102 atoms): 782 to 1,178 s each on 16 vCPUs (AMD EPYC, Intel Xeon).", "HSE06 levels in VASP, 4 runs (98 to 102 atoms): 147 to 254 s each on 16 vCPUs (AMD EPYC, Intel Xeon).", "r²SCAN optical spectrum in VASP, 4 runs (98 to 102 atoms): 364 to 695 s each on 16 vCPUs (AMD EPYC, Intel Xeon)."]}